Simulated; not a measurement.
{"title": "On MgCl₂(10-14), one Mg atom takes 1 tfac in exchange for the surface's halide", "sort": "ligand exchange", "process": "A model of a step in thermal atomic layer etching. Materials and reagents are varied systematically, so this pair needn't be a known or workable etch.", "surface": "MgCl₂(10-14). The reacting atom is one of the top Mg atoms, chosen for its low coordination. It starts with 5 Cl as neighbours, of which no Cl is terminal.", "notation": "Each energy is that of its equation's right side less the left, so it's negative where energy is released. What isn't in square brackets is a gas. tfac is trifluoroacetylacetonate.", "series": [{"series": "On chlorides, heavier halides and chlorinated surfaces, a metal atom takes 1 tfac in exchange for the surface's halide", "what_changes": "the surface", "here": "MgCl₂(10-14)"}, {"series": "On the (10-14) face of a dichloride of the CdCl₂ type, a metal atom takes 1 tfac in exchange for the surface's halide", "what_changes": "the compound", "here": "MgCl₂"}, {"series": "On MgCl₂(10-14), one Mg atom takes 1 of an anionic ligand in exchange for the surface's halide", "what_changes": "the ligand", "here": "tfac"}, {"series": "On MgCl₂(10-14), one Mg atom takes one tfac after another", "what_changes": "their number", "here": 1}], "method": {"slab": "The slab was cut from the crystal, at r²SCAN+rVV10's lattice, as a stoichiometric and nonpolar one whose ending the learned potential PET-MAD chose. Both its sides were relaxed in r²SCAN+rVV10 before its lowest atoms were held. For this record DFT relaxed all but the 18 held atoms of the slab's 72 (Mg₂₄Cl₄₈), in a periodic cell of 13.03 by 13.03 Å at 113° (1.56 nm²) that is 27.5 Å high.", "dft": "Plane-wave PAW DFT in our DFT code, with a cutoff of 570 eV (around which the plane waves fade out), the Γ point alone, Gaussian smearing of 0.02 eV and a dipole correction. Each gas is one molecule in a box, at the same cutoff. Structures were converged on r²SCAN+rVV10's own forces, to 0.03 eV/Å unless a doubt says otherwise, by our optimiser, in which a learned potential only chooses the next point. Each energy is then a single point with a search for lower electronic states, magnetic ones included. The values in HSE06-D3(BJ), rev-vdW-DF2, RPBE and ωB97M-V are such single points on r²SCAN+rVV10's structures, and not those methods' own minima or saddles. RPBE has no dispersion term, so can put a state that dispersion binds, as it does a large adsorbed molecule, far too high.", "search": "Each changed surface was searched with the potential PET-MAD-S 1.6, learned from r²SCAN without spin, with D3(BJ) added, in 144 to 480 relaxations from random starts, short hot dynamics, ligands placed anew and hops of anions. Only forms in which every ligand is whole and bonded to the reacting atom, and no other metal atom has moved by over 1.6 Å, were counted. Those counts include a deeper search, from new starts and with more moves of anions, for the surface without its Mg atom and 2 Cl. The vacancy was also searched without the limit on moves, which gained 0.1 eV at most. Molecules' shapes and spins were searched with the learned potential OrbMol-v2. DFT relaxed the lowest one or few of each, and its own lowest is given. A lower form may exist.", "crystal": "The bulk crystal is MgCl₂ in the space group R-3m, relaxed in r²SCAN+rVV10, with a 7×7×7 mesh of k-points."}, "known_errors": ["This sort missed our check against the temperatures at which chlorosilanes and TiCl₄ begin to etch fluoride powders, which tests only an order. Over 17 cases, the energy of an atom's whole removal from one flat face in r²SCAN+rVV10 put 28 of 38 like pairs (74%) in the measured order, where the mark was 75% and chance gives 50%. Those cases rest on seven slabs, and no other ligand or sort of surface was tested.", "A search with twice the effort and another seed led DFT to a form of one of the changed surfaces over 0.1 eV lower in 11 of 46 repeated cases (by up to 1.33 eV). Those repeats were made without any deeper search. On halides, slabs with 1.5 to 2.1 times the atoms changed 12 cases' energies by 0.076 eV on average (2.1% of their mean size), and by at most 0.22. VASP, on the same structures and where it found the same total moments, changed 26 cases' energies by 0.035 eV on average (1.3% of their mean size), and by at most 0.18. A finer k-mesh changed 24 cases' energies by 0.007 eV on average (0.2% of their mean size), and by at most 0.08.", "With two or more ligands on the atom, one search alone can miss a far lower form. ", "Molecules and crystals passed our check of the changes between like cases, against measured or tabulated enthalpies, which include the vibrations that these energies lack. r²SCAN+rVV10's mean errors, with their shares of the enthalpies' mean size, were 0.17 eV (5%) for 19 sublimations of halides, 0.10 eV (9%) for 13 gaseous dimers and adducts, 0.31 eV (33%) for 9 gas reactions that each exchange two to four F for Cl (half of it from InF₃ alone) and 0.33 eV (35%) for 4 reactions that form gaseous acetylacetonates. In the first two groups its values mostly lie above the enthalpies. On r²SCAN+rVV10's structures the four shares were 4, 8, 50 and 52% in HSE06-D3(BJ); 11, 10, 39 and 46% in rev-vdW-DF2; 43, 42, 41 and 53% in RPBE; 4, 5, 35 and 24% in ωB97M-V.", "Energies are electronic ones, extrapolated to no smearing, with no zero-point, thermal or entropy terms and no spin–orbit coupling. They hold for this slab and coverage, and the slab's size wasn't varied for this case.", "These are differences between minima. No barrier was calculated, nor any decomposition of the ligands, and each gas is the one written molecule, though some would condense or form larger ones."], "values": [{"quantity": "energy to take up the last ligand from its acid", "definition": "[the starting surface] + Htfac → [the surface with 1 tfac on its Mg atom and 1 Cl fewer] + HCl", "eV": {"r²SCAN+rVV10": -0.11, "HSE06-D3(BJ)": -0.05, "rev-vdW-DF2": -0.06, "RPBE": 0.42, "ωB97M-V": -0.2}, "agreement": "The 4 methods with dispersion agree on the sign, and span 0.15 eV, or 136% of r²SCAN+rVV10's value. RPBE, without dispersion, has the opposite sign to r²SCAN+rVV10."}, {"quantity": "energy for the atom to leave with its ligands", "definition": "[the surface with 1 tfac on its Mg atom and 1 Cl fewer] → [the surface without its Mg atom and 2 Cl] + MgCl(tfac)", "eV": {"r²SCAN+rVV10": 2.83, "HSE06-D3(BJ)": 2.9, "rev-vdW-DF2": 2.53, "RPBE": 1.07, "ωB97M-V": 2.9}, "agreement": "The 4 methods with dispersion agree on the sign, and span 0.37 eV, or 13% of r²SCAN+rVV10's value. RPBE, without dispersion, has the same sign as r²SCAN+rVV10."}, {"quantity": "energy for the atom to leave as its plain halide", "definition": "[the starting surface] → [the surface without its Mg atom and 2 Cl] + MgCl₂", "eV": {"r²SCAN+rVV10": 3.39, "HSE06-D3(BJ)": 3.48, "rev-vdW-DF2": 3.07, "RPBE": 1.98, "ωB97M-V": 3.39}, "agreement": "The 4 methods with dispersion agree on the sign, and span 0.41 eV, or 12% of r²SCAN+rVV10's value. RPBE, without dispersion, has the same sign as r²SCAN+rVV10."}, {"quantity": "energy of the whole removal from this site", "definition": "[the starting surface] + Htfac → [the surface without its Mg atom and 2 Cl] + MgCl(tfac) + HCl", "eV": {"r²SCAN+rVV10": 2.72, "HSE06-D3(BJ)": 2.85, "rev-vdW-DF2": 2.47, "RPBE": 1.49, "ωB97M-V": 2.7}, "agreement": "The 4 methods with dispersion agree on the sign, and span 0.38 eV, or 14% of r²SCAN+rVV10's value. RPBE, without dispersion, has the same sign as r²SCAN+rVV10."}, {"quantity": "energy of the whole removal from the bulk crystal", "definition": "[one Mg atom's share of the bulk crystal] + Htfac → MgCl(tfac) + HCl", "eV": {"r²SCAN+rVV10": 2.05, "HSE06-D3(BJ)": 2.15, "rev-vdW-DF2": 1.82, "RPBE": 1.03, "ωB97M-V": 2.01}, "agreement": "The 4 methods with dispersion agree on the sign, and span 0.33 eV, or 16% of r²SCAN+rVV10's value. RPBE, without dispersion, has the same sign as r²SCAN+rVV10."}], "states": {"about": "All of these are r²SCAN+rVV10's, unless a key names another method. An atom's number is its place in the cell, and a bonded neighbour is any atom within about 1.3 times the sum of the covalent radii. A slab's gap and edges are those of the whole thin slab at its k-points, surface states and underside included, so they aren't the material's own. Where a molecule has no bound empty level, its LUMO is a state of its box. The dipole is the whole cell's, and is positive where its positive end is on top. Numbers differ from state to state. Positions are those of the reacting atom, its ligands and their bonded neighbours, or of the atoms around a vacancy, with the vacuum along +z.", "each": [{"state": "the starting surface", "formula": "Mg₂₄Cl₄₈", "bonded_neighbours_Å": {"Mg24": "Cl66 2.39, Cl61 2.39, Cl48 2.44, Cl58 2.56, Cl59 2.56"}, "bonds_that_tie_it_to_the_surface_Å": {"Mg24": [2.39, 2.39, 2.44, 2.56, 2.56]}, "bader_charges_e": {"Mg24": 1.74}, "gap_eV": {"r²SCAN+rVV10": 6.11, "HSE06-D3(BJ)": 6.69}, "band_edges_from_the_vacuum_eV": {"r²SCAN+rVV10": {"highest_filled": -7.84, "lowest_empty": -1.73}, "HSE06-D3(BJ)": {"highest_filled": -8.43, "lowest_empty": -1.74}}, "dipole_e_Å": 0.01, "positions_Å": "Mg24 9.83 1.74 13.87; Cl48 9.98 1.96 11.45; Cl58 9.31 4.24 13.98; Cl59 12.34 2.24 13.98; Cl61 10.53 -0.49 14.39; Cl66 7.51 1.51 14.39"}, {"state": "the surface with 1 tfac on its Mg atom and 1 Cl fewer", "formula": "Mg₂₄C₅H₄O₂Cl₄₇F₃", "other_starts_relaxed_by_dft_lie_higher_by_eV": [0.0, 0.0, 0.02], "bonded_neighbours_Å": {"Mg24": "O81 2.07, Cl61 2.41, Cl48 2.43, Cl58 2.49, Cl59 2.59"}, "bonds_that_tie_it_to_the_surface_Å": {"Mg24": [2.41, 2.43, 2.49, 2.59]}, "ligands'_bonds_to_metal_atoms_Å": ["tfac: O72–Mg23 1.98, O81–Mg23 2.17, O81–Mg24 2.07"], "rise_from_its_starting_place_Å": 0.08, "bader_charges_e": {"Mg24": 1.75, "O72": -1.27, "O81": -1.38, "sum over the ligands": -0.91}, "gap_eV": {"r²SCAN+rVV10": 3.61, "HSE06-D3(BJ)": 4.45}, "band_edges_from_the_vacuum_eV": {"r²SCAN+rVV10": {"highest_filled": -7.11, "lowest_empty": -3.5}, "HSE06-D3(BJ)": {"highest_filled": -7.59, "lowest_empty": -3.15}}, "dipole_e_Å": 0.01, "positions_Å": "Mg23 7.04 3.93 14.27; Mg24 9.84 1.90 13.95; Cl48 9.97 1.98 11.52; Cl58 9.52 4.37 13.99; Cl59 12.41 2.29 13.99; Cl61 10.54 -0.36 14.38; O72 7.02 4.20 16.23; C73 6.68 3.28 17.01; C74 6.12 3.77 18.35; F75 7.06 4.47 19.01; F76 5.71 2.78 19.15; F77 5.07 4.58 18.13; C78 6.77 1.90 16.78; C79 7.42 1.31 15.70; C80 7.60 -0.17 15.71; O81 7.92 2.00 14.72; H82 6.38 1.24 17.55; H83 8.52 -0.42 16.25; H84 7.70 -0.56 14.70; H85 6.77 -0.65 16.21"}, {"state": "Htfac", "formula": "C₅H₅O₂F₃", "bonded_neighbours_Å": {"H1": "O11 1.02"}, "bader_charges_e": {"H1": 0.65, "O11": -1.19}}, {"state": "HCl", "formula": "HCl", "bonded_neighbours_Å": {"H1": "Cl2 1.28"}, "bader_charges_e": {"H1": 0.29, "Cl2": -0.29}}, {"state": "the surface without its Mg atom and 2 Cl", "formula": "Mg₂₃Cl₄₆", "bonded_neighbours_Å": {"Cl46": "Mg20 2.39, Mg17 2.39", "Cl63": "Mg23 2.30, Mg17 2.50", "Cl57": "Mg15 2.29, Mg20 2.50", "Mg17": "Cl46 2.39, Cl63 2.50, Cl49 2.51, Cl56 2.58, Cl44 2.59, Cl32 2.61", "Mg23": "Cl63 2.30, Cl62 2.34, Cl56 2.39, Cl54 2.40", "Mg15": "Cl57 2.29, Cl59 2.34, Cl47 2.39, Cl58 2.40", "Cl56": "Mg23 2.39, Mg14 2.50, Mg17 2.58", "Mg14": "Cl44 2.46, Cl31 2.47, Cl40 2.47, Cl56 2.50, Cl41 2.53, Cl54 2.54"}, "gap_eV": {"r²SCAN+rVV10": 5.61, "HSE06-D3(BJ)": 6.21}, "dipole_e_Å": 0.23, "positions_Å": "Mg14 6.40 6.47 11.41; Mg15 13.34 -0.01 13.90; Mg17 9.42 4.27 11.63; Mg23 6.79 4.21 13.86; Cl46 9.98 1.95 11.47; Cl56 6.86 4.01 11.48; Cl57 12.39 2.07 14.11; Cl63 9.07 4.16 14.10"}, {"state": "MgCl(tfac)", "formula": "MgC₅H₄O₂ClF₃", "other_starts_relaxed_by_dft_lie_higher_by_eV": [0.05], "bonded_neighbours_Å": {"Mg1": "O12 1.92, O3 1.93, Cl2 2.19"}, "bader_charges_e": {"Mg1": 1.74, "Cl2": -0.87, "O3": -1.3, "O12": -1.32}, "homo_lumo_gap_eV": {"r²SCAN+rVV10": 3.7, "HSE06-D3(BJ)": 4.55}, "positions_Å": "Mg1 7.77 10.15 9.40; Cl2 6.35 11.81 9.30; O3 9.13 9.47 8.23; C4 9.87 8.46 8.49; C5 10.87 8.15 7.37; F6 11.63 7.08 7.63; F7 11.68 9.20 7.18; F8 10.22 7.92 6.22; C9 9.85 7.67 9.62; C10 8.97 7.88 10.71; C11 9.03 6.98 11.90; O12 8.11 8.81 10.74; H13 10.55 6.85 9.68; H14 9.27 7.58 12.78; H15 9.76 6.18 11.79; H16 8.04 6.55 12.07"}, {"state": "MgCl₂", "formula": "MgCl₂", "bonded_neighbours_Å": {"Mg1": "Cl3 2.17, Cl2 2.17"}, "bader_charges_e": {"Mg1": 1.7, "Cl3": -0.85}}]}, "run_times": ["r²SCAN+rVV10 relaxation in our DFT code, with the learned potential PET-MAD choosing the steps, 7 runs (69 to 85 atoms): 32 to 150 s each on 16 vCPUs (AMD EPYC, Intel Xeon).", "r²SCAN+rVV10 single point in our DFT code, with a search for lower electronic states, 7 runs (69 to 85 atoms): 41 to 191 s each on 16 vCPUs (AMD EPYC, AMD EPYC 9755, Intel Xeon Platinum 8259CL).", "search for low forms with the learned potential PET-MAD and D3(BJ), 5 runs (69 to 85 atoms): 631 to 1,214 s each on 16 vCPUs (AMD EPYC, Intel Xeon).", "search for low forms with the learned potential PET-MAD and D3(BJ) (72 atoms): 711 s on 32 vCPUs (AMD EPYC).", "rev-vdW-DF2 single point in our DFT code, with a search for lower electronic states, 4 runs (69 to 85 atoms): 30 to 91 s each on 16 vCPUs (AMD EPYC, AMD EPYC 9755).", "RPBE single point in our DFT code, with a search for lower electronic states, 4 runs (69 to 85 atoms): 20 to 59 s each on 16 vCPUs (AMD EPYC, AMD EPYC 9755).", "HSE06-D3(BJ) single point in our DFT code, with a search for lower electronic states, 3 runs (69 to 72 atoms): 12 to 16 s each on one H200.", "ωB97M-V single point in our DFT code, with a search for lower electronic states, 3 runs (69 to 72 atoms): 26 to 29 s each on one H200.", "HSE06-D3(BJ) single point in our DFT code, with a search for lower electronic states (85 atoms): 17 s on one H100.", "ωB97M-V single point in our DFT code, with a search for lower electronic states (85 atoms): 41 s on one H100.", "search for a molecule's low forms with the learned potential OrbMol-v2, 4 runs (2 to 16 atoms): 8 to 101 s each on 8 vCPUs (AMD EPYC).", "r²SCAN+rVV10 relaxation of a molecule in our DFT code, with the learned potential OrbMol-v2 choosing the steps, 5 runs (2 to 16 atoms): 13 to 48 s each on 16 vCPUs (AMD EPYC, Intel Xeon).", "r²SCAN+rVV10 single point of a molecule in our DFT code, with a search for lower electronic states, 3 runs (15 to 16 atoms): 43 to 97 s each on 16 vCPUs (AMD EPYC, Intel Xeon).", "rev-vdW-DF2 single point of a molecule in our DFT code, with a search for lower electronic states, 2 runs (15 to 16 atoms): 20 to 62 s each on 16 vCPUs (AMD EPYC, Intel Xeon).", "RPBE single point of a molecule in our DFT code, with a search for lower electronic states, 2 runs (15 to 16 atoms): 10 to 42 s each on 16 vCPUs (AMD EPYC, AMD EPYC 9755).", "HSE06-D3(BJ) single point of a molecule in our DFT code, with a search for lower electronic states (15 atoms): 19 s on one H200.", "ωB97M-V single point of a molecule in our DFT code, with a search for lower electronic states (15 atoms): 22 s on one H200.", "r²SCAN+rVV10 single point of a molecule in our DFT code, with a search for lower electronic states, 2 runs (2 to 3 atoms): 36 to 37 s each on 8 vCPUs (AMD EPYC).", "rev-vdW-DF2 single point of a molecule in our DFT code, with a search for lower electronic states, 2 runs (2 to 3 atoms): 21 to 24 s each on 8 vCPUs (AMD EPYC).", "RPBE single point of a molecule in our DFT code, with a search for lower electronic states, 2 runs (2 to 3 atoms): 9 to 12 s each on 8 vCPUs (AMD EPYC).", "HSE06-D3(BJ) single point of a molecule in our DFT code, with a search for lower electronic states, 2 runs (2 to 3 atoms): 17 to 25 s each on 8 vCPUs (AMD EPYC).", "ωB97M-V single point of a molecule in our DFT code, with a search for lower electronic states, 2 runs (2 to 3 atoms): 52 to 60 s each on 8 vCPUs (AMD EPYC).", "HSE06-D3(BJ) single point of a molecule in our DFT code, with a search for lower electronic states (16 atoms): 14 s on one H100.", "ωB97M-V single point of a molecule in our DFT code, with a search for lower electronic states (16 atoms): 24 s on one H100.", "r²SCAN+rVV10 single point of the bulk crystal in our DFT code, with a search for lower electronic states (3 atoms): 4 s on 16 vCPUs (AMD EPYC).", "rev-vdW-DF2 single point of the bulk crystal in our DFT code, with a search for lower electronic states (3 atoms): 4 s on 16 vCPUs (AMD EPYC).", "RPBE single point of the bulk crystal in our DFT code, with a search for lower electronic states (3 atoms): 4 s on 16 vCPUs (AMD EPYC).", "HSE06-D3(BJ) single point of the bulk crystal in our DFT code, with a search for lower electronic states (3 atoms): 69 s on 16 vCPUs (AMD EPYC).", "ωB97M-V single point of the bulk crystal in our DFT code, with a search for lower electronic states (3 atoms): 16 s on one H200."]}